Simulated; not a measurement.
{"formula": "MoO3", "space_group": "P2_1/m", "property": "relaxed structure and formation energy", "method": {"name": "r²SCAN+rVV10", "program": "dft", "known_error": "On layered crystals in our tests, it missed measured formation enthalpies by 0.08 eV per atom and volumes by 1.9% on average. Its competing phases and elements may have used one too. Put on one zero, their energies agreed within 0.13 meV per atom in nine of ten, but about one magnetic run in fifty ended in another state."}, "notes": ["A learned potential took the relaxation's first steps, and DFT finished it. No distortion of lower symmetry was looked for, except any that an order of spins or orbitals brings, so the crystal may be unstable against one.", "The hull is built from a list of measured and predicted phases of these elements, in the same method. Most of those were relaxed by a learned potential and then loosely by DFT, which in a few left the potential's cell as it was.", "In our tests the cohesive energies of 22 transition metals missed by 0.4 eV per atom on average, and a compound carries its elements' errors in proportion.", "A label such as O1 counts that element's sites, in the structure's order.", "The formation energy is relative to bcc Mo and O₂ molecules.", "The gap in r²SCAN+rVV10 is typically 20 to 30% too narrow, by our tests."], "structure": {"cell": {"a": 3.906, "b": 3.677, "c": 7.076, "beta": 103.56}, "sites": [["Mo", "2e", 0.1672, 0.25, 0.2102], ["O", "2e", 0.2275, 0.25, 0.4517], ["O", "2e", 0.5961, 0.25, 0.1778], ["O", "2e", 0.9438, 0.25, 0.8674]], "relaxed_in": "r²SCAN+rVV10", "before_relaxation": {"source": "a calculated one from the Materials Project", "space_group": "P2_1/m", "cell": {"a": 3.917, "b": 3.681, "c": 7.282, "beta": 103.18}, "sites": [["Mo", "2e", 0.1647, 0.25, 0.2049], ["O", "2e", 0.2227, 0.25, 0.4384], ["O", "2e", 0.5922, 0.25, 0.1743], ["O", "2e", 0.9456, 0.25, 0.8703]]}}, "values": {"formation_energy_eV_per_atom": -2.07, "energy_above_hull_meV_per_atom": 24, "cohesive_energy_eV_per_atom": 5.71, "band_gap_eV": 2.33, "gap_is_direct": false, "least_direct_gap_eV": 3.2, "density_g_per_cm3": 4.84, "volume_Å3_per_atom": 12.35, "magnetic_order": "none", "dimensions_of_bonding": 2, "is_polar": false, "nearest_neighbours_Å": {"Mo–O": 1.67}, "neighbours": {"Mo": "6 O (4 at 1.67 to 1.94 and 2 at 2.19 to 2.38 Å) [MoO₆ octahedron, uneven bonds, angles 73 to 105°]", "O1": "1 Mo at 1.67 Å", "O2": "2 Mo at 1.74 and 2.19 Å (167° apart)", "O3": "3 Mo (2 at 1.94 and 1 at 2.38 Å, the nearest two 143° apart)"}, "shortest_distances_of_other_pairs_Å": {"Mo–Mo": 3.48}, "lowest_mixture_of_other_formulas": [{"formula": "Mo9O26", "space_group": "C2/c", "share_of_atoms": 0.972, "formation_energy_eV_per_atom": -2.108, "structure_is_from": "the Materials Project"}, {"formula": "O2", "space_group": "C2/m", "share_of_atoms": 0.028, "formation_energy_eV_per_atom": -0.068, "structure_is_from": "the Materials Project"}], "energy_above_that_mixture_meV_per_atom": -19}, "measured": ["Measured on MoO3 (orthorhombic layered, Pnma): band gap 3.0 eV.", "Measured on MoO3 (orthorhombic alpha-MoO3, Pnma): band gap 3.2 eV.", "Measured on MoO3 (rhombic, Pnma): cohesive energy 5.5367 eV per atom (0 K).", "Measured on MoO3 (orthorhombic, Pnma): cohesive energy 2136 kJ/mol (atomization energy at 0 K).", "Measured on MoO3 (orthorhombic, Pnma): density 4.69 g/cm³.", "Measured on MoO3 (orthorhombic, Pnma): density 4.692 g/cm³.", "Measured on MoO3 (orthorhombic, Pnma): density 4.71 g/cm³.", "Measured on MoO3 (Pnma): formation enthalpy -174 kcal/mol (298 K).", "Measured on MoO3 (Pnma): formation enthalpy -744.6 kJ/mol (298 K).", "Measured on MoO3 (Pnma): optical gap 3.0 eV (optical absorption).", "Measured on MoO3 (orthorhombic alpha-MoO3, Pnma): smallest direct gap 3.2 eV (nanostructure, diffuse reflectance spectroscopy).", "Measured on MoO3 (Pnma): volume 12.69 Å³/atom (diffraction).", "Measured on MoO3 (Pnma): volume 12.68 Å³/atom (diffraction)."], "notes_on_the_results": {"notes": ["Through its 6 O, Mo shares edges with 2 Mo, and corners with 4 Mo (Mo–O–Mo 143 to 167°).", "The strongest bonds, judged by their lengths, form layers, and the shortest contact between those is O–O at 2.75 Å.", "The crystal lies 24 meV per atom above another structure of this formula, in space group P2_1/c. That structure has a formation energy of −2.094 eV per atom and 12.6 Å³ per atom, and is listed with 16 atoms in its primitive cell. On its own mesh of k-points, that structure's gap is 2.3 eV in r²SCAN+rVV10.", "Another structure of this formula, a measured one (COD 9014987) in space group Pnma, is level with the crystal, and has nearly the same volume.", "No moments survive from a start with parallel spins.", "The band gap is indirect, from the zone-boundary point k = (0.5, 0.5, 0) to the zone-boundary point k = (0, 0, 0.5). The least direct gap lies at a point near k = (0.01, 0, 0.32). Here k is in the reciprocal axes of the conventional cell."]}, "run_times": {"relaxation_and_ground_state": ["r²SCAN+rVV10 single point (8 atoms, 90 k-points, spin-polarised): 8 s on 4 vCPUs (AMD EPYC).", "r²SCAN+rVV10 relaxation (8 atoms, 90 k-points, 10 steps): 11 s on 4 vCPUs (AMD EPYC).", "r²SCAN+rVV10 relaxation (8 atoms, 384 k-points, 2 steps): 6 s on 16 vCPUs (AMD EPYC).", "r²SCAN+rVV10 single point with band energies (8 atoms, 90 k-points, bands at 180 k-points): 5 s on 16 vCPUs (AMD EPYC).", "r²SCAN+rVV10 single point with band energies, 2 runs (8 atoms, 90 k-points): 6 s (bands at 32 k-points) and 6 s (bands at 11 k-points) on 4 vCPUs (AMD EPYC).", "Together these used 5.0 vCPU-minutes."]}}